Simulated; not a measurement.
{"formula": "V2Pd9Al", "space_group": "P4/mmm", "property": "orbital make-up of the electronic states", "method": {"name": "r²SCAN, with Löwdin's projections of the states", "program": "our DFT code", "known_error": "In our tests on 61 crystals, our DFT code and VASP agreed within 0.05 eV on a centre and 1 point on a share nine times in ten, but another choice of orbitals often changes a share by 10 to 60% of itself, and typically moves a centre by 0.1 eV, or by 0.3 for an early metal's d and 0.7 for a metal's p."}, "notes": ["Our DFT code projects the states on free atoms' orbitals, made orthogonal by Löwdin's method, and our own script averages over energy, so counts and shares are approximate.", "A shell's centre is the mean energy of the middle 80% of its filled states, over all its element's atoms, and its marks are the means around their 10% and 90% points. Its count includes its share of the bonds, so a formally empty shell has one too.", "Energies are from the Fermi level, and states are counted down to −12 eV, or −17 for V 3d and Al 3p. A shell may have gaps between its marks, so its centre is a mean and needn't be a level. Weight in a distant band can pull a mark far out, and the centre too.", "Densities of states are of both spins, and are converged to about 5%, except beside narrow peaks and in dips. Those at the Fermi level are averaged over about 0.1 eV, so beside a steep edge they take in its tail.", "The rest of the states lies in shells that aren't named, such as most elements' outer s, or in no orbital, as between the atoms. Most metals' empty p shells aren't projected on, so their neighbours' counts and shares take in part of that weight.", "The remaining notes are on the crystal's structure and ground state.", "r²SCAN can give a metal moments that are too large, or that the real one lacks, and can choose the wrong order."], "structure": {"cell": {"a": 3.859, "c": 11.695}, "sites": [["V", "2g", 0, 0, 0.3292], ["Pd", "1c", 0.5, 0.5, 0], ["Pd", "2e", 0, 0.5, 0.5], ["Pd", "2h", 0.5, 0.5, 0.3337], ["Pd", "4i", 0, 0.5, 0.1678], ["Al", "1a", 0, 0, 0]], "relaxed_in": "r²SCAN", "starting_structure": "a calculated one from the Alexandria database"}, "values": {"filled_shells": {"V 3d": {"electrons_per_atom": 3.6, "centre_eV": -2.04, "lower_mark_eV": -4.8, "upper_mark_eV": -0.2}, "Pd 4d": {"electrons_per_atom": 9.3, "centre_eV": -3.07, "lower_mark_eV": -5.0, "upper_mark_eV": -1.0}, "Al 3p": {"electrons_per_atom": 1.9, "centre_eV": -4.05, "lower_mark_eV": -6.0, "upper_mark_eV": -1.3}}, "states_at_the_fermi_level_per_eV_per_atom": 0.58, "mean_states_per_eV_per_atom_in_ranges_from_the_fermi_level": {"−1.5 to 0 eV": 1.03, "−0.3 to 0 eV": 0.9, "0 to 0.3 eV": 0.57, "0 to 1.5 eV": 0.63}, "shares_at_the_fermi_level_percent": {"Pd 4d": 54, "V 3d": 33, "Al 3p": 2, "the rest": 11}, "states_at_the_fermi_level_per_eV_per_atom_of_its_element": {"V 3d": 1.15, "Pd 4d": 0.41, "Al 3p": 0.14}}, "ground_state": {"method": "r²SCAN", "program": "our DFT code", "energy_above_hull_meV_per_atom": 4, "magnetic_order": "antiferromagnetic"}, "notes_on_the_results": {"notes": ["Within 1.5 eV of the Fermi level the density of states, per eV and atom and averaged over about 0.1 eV, is highest (1.27) at the lower end of that range. Within 1.5 eV of the Fermi level it is lowest (0.45) at +0.55 eV."]}, "run_times": {"this_property": ["Our DFT code, r²SCAN single point with density of states (24 atoms, 147 k-points, 864-point k-mesh for the density of states, spin-polarised): 73 s on 16 vCPUs (AMD EPYC)."]}}